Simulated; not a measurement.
{"formula": "K4P2O6·4H2O", "space_group": "Cc", "property": "band gap under pressure", "method": {"name": "r²SCAN, from cells of slightly less and more volume with the shape and atoms relaxed, at 0 K", "program": "dft", "known_error": "In our tests of r²SCAN on nine mostly stiff crystals without moments, the gap's dE/d ln V was on average 1.0 eV from the measured one and its dE/dP 7 meV per GPa, though a soft crystal's error per GPa can be many times that."}, "notes": ["The remaining notes are on the crystal's structure and ground state.", "The gap in r²SCAN is typically 20 to 30% too narrow, by our tests."], "values": {"gap_slope_with_pressure_meV_per_GPa": 157, "gap_slope_with_log_volume_eV": -5.28, "least_direct_gap_slope_with_log_volume_eV": -5.41, "hydrostatic_bulk_modulus_GPa": 33.7}, "structure": {"cell": {"a": 8.094, "b": 12.28, "c": 11.721, "beta": 92.13}, "sites": [["K", "4a", 0, 0.0326, 0], ["K", "4a", 0.0088, 0.3752, 0.0642], ["K", "4a", 0.2375, 0.387, 0.7418], ["K", "4a", 0.3688, 0.1938, 0.0368], ["H", "4a", 0.0543, 0.4633, 0.4099], ["H", "4a", 0.1242, 0.1734, 0.8315], ["H", "4a", 0.1442, 0.1961, 0.5091], ["H", "4a", 0.1813, 0.1608, 0.6365], ["H", "4a", 0.196, 0.3801, 0.3917], ["H", "4a", 0.3045, 0.3535, 0.219], ["H", "4a", 0.4577, 0.4213, 0.1933], ["H", "4a", 0.4697, 0.2583, 0.3596], ["P", "4a", 0.1419, 0.1703, 0.2897], ["P", "4a", 0.2857, 0.0194, 0.2854], ["O", "4a", 0.0162, 0.1592, 0.3838], ["O", "4a", 0.0637, 0.182, 0.1699], ["O", "4a", 0.0874, 0.2316, 0.8831], ["O", "4a", 0.1593, 0.0676, 0.7408], ["O", "4a", 0.1729, 0.4507, 0.4276], ["O", "4a", 0.1922, 0.2215, 0.5824], ["O", "4a", 0.2651, 0.2638, 0.3185], ["O", "4a", 0.3444, 0.0089, 0.9079], ["O", "4a", 0.3446, 0.4072, 0.1628], ["O", "4a", 0.4248, 0.0369, 0.2037]], "relaxed_in": "r²SCAN", "starting_structure": "a measured one from the Crystallography Open Database"}, "ground_state": {"method": "r²SCAN", "program": "dft", "energy_above_hull_meV_per_atom": 37, "band_gap_eV": 5.09, "magnetic_order": "none"}, "notes_on_the_results": {"notes": ["With 2% less and more volume (steps of 0.02 in ln V), and the shape and atoms relaxed, the pressure changes by +0.72 and −0.63 GPa, which is a bulk modulus of 33.7 GPa. Each 1% of volume changes a by 0.36%, b by 0.33% and c by 0.32%, and the angles too.", "The r²SCAN gap changes by +105 meV when squeezed and by −106 meV when stretched, so dE/d ln V is −5.28 eV and dE/dP is 156.6 meV per GPa.", "The least direct gap changes by +108 meV when squeezed and by −108 meV when stretched, so its dE/d ln V is −5.41 eV and its dE/dP is 160.3 meV per GPa."]}, "run_times": {"this_property": ["r²SCAN relaxation in a fixed cell, 7 runs (48 atoms, 75 k-points): from 51 s (3 steps) to 1.8 min (7 steps) on 16 vCPUs (AMD EPYC), summing to 9.3 min.", "r²SCAN single point with band energies, 3 runs (48 atoms, 18 k-points): from 21 s (bands at 27 k-points) to 36 s (bands at 51 k-points) on 16 vCPUs (AMD EPYC), summing to 88 s.", "Together these used 2.9 vCPU-hours."]}}